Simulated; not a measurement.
{"formula": "Na2TeI6", "space_group": "R-3", "property": "relaxed structure and formation energy", "method": {"name": "r²SCAN+rVV10", "program": "our DFT code", "known_error": "On layered crystals in our tests, it missed measured formation enthalpies by 0.08 eV per atom and volumes by 1.9% on average. Its competing phases and elements may have used any of our builds. Put on one zero, their energies agreed within 0.13 meV per atom in nine of ten, but about one magnetic run in fifty ended in another state."}, "notes": ["A learned potential took the relaxation's first steps, and DFT finished it. No distortion of lower symmetry was looked for, except any that an order of spins or orbitals brings, so the crystal may be unstable against one.", "The values with spin–orbit coupling rest on a further run, with no atom moved. All the others leave it out. In our tests on six compounds, our DFT code and VASP differed by 0.01 eV per atom on average in the coupling's effect on the formation energy.", "The hull is built from a list of measured and predicted phases of these elements, in the same method. Most of those were relaxed by a learned potential and then loosely by DFT, which in a few left the potential's cell as it was.", "The formation energy is relative to bcc Na, trigonal Te and solid I₂.", "The gap of a halide in r²SCAN+rVV10 is typically 25 to 35% too narrow, by our tests.", "With spin–orbit coupling a gap in r²SCAN+rVV10 is usually too narrow, so it needn't be nearer the real one than the gap without."], "structure": {"cell": {"a": 7.66, "c": 20.3}, "sites": [["Na", "6c", 0, 0, 0.326], ["Te", "3a", 0, 0, 0], ["I", "18f", 0.0166, 0.3208, 0.0864]], "relaxed_in": "r²SCAN+rVV10", "before_relaxation": {"source": "a calculated one, made by putting other elements into a structure from the Materials Project or the Crystallography Open Database and relaxing it with the learned potential PET-OMat", "space_group": "R-3", "cell": {"a": 7.888, "c": 22.467}, "sites": [["Na", "6c", 0, 0, 0.33], ["Te", "3a", 0, 0, 0], ["I", "18f", 0.0092, 0.3115, 0.0778]]}}, "values": {"formation_energy_eV_per_atom": -0.732, "energy_above_hull_meV_per_atom": 0, "cohesive_energy_eV_per_atom": 2.23, "band_gap_eV": 2.15, "gap_is_direct": false, "least_direct_gap_eV": 2.25, "density_g_per_cm3": 4.52, "volume_Å3_per_atom": 38.21, "magnetic_order": "none", "formation_energy_with_spin_orbit_eV_per_atom": -0.719, "band_gap_with_spin_orbit_eV": 1.76, "least_direct_gap_with_spin_orbit_eV": 1.85, "dimensions_of_bonding": 2, "is_polar": false, "nearest_neighbours_Å": {"Te–I": 2.97, "Na–I": 3.17}, "neighbours": {"Na": "6 I (3 at 3.17 and 3 at 3.18 Å) [NaI₆ octahedron, angles 84 to 97°]", "Te": "6 I at 2.97 Å [TeI₆ octahedron]", "I": "1 Te at 2.97 Å and 2 Na at 3.17 and 3.18 Å"}, "lowest_mixture_of_other_formulas": [{"formula": "TeI4", "space_group": "Pnma", "share_of_atoms": 0.556, "formation_energy_eV_per_atom": -0.13, "structure_is_from": "the Materials Project"}, {"formula": "NaI", "space_group": "Fm-3m", "share_of_atoms": 0.444, "formation_energy_eV_per_atom": -1.472, "structure_is_from": "the Materials Project"}], "energy_above_that_mixture_meV_per_atom": -5}, "notes_on_the_results": {"notes": ["Through its 6 I, Na shares edges with 3 Na and 3 Te. Through its 6 I, Te shares edges with 6 Na.", "The strongest bonds, judged by their lengths, form layers, and the shortest contact between those is I–I at 4.14 Å.", "Another structure of this formula, one built by analogy with a form of Li₂UI₆, in space group P-31c, lies 2 meV per atom above the crystal, which counts as a tie, and has nearly the same volume.", "No moments survive from a start with parallel spins.", "The band gap is indirect, from a point near k = (0, 0, 0.6) to the zone-boundary point k = (0.5, 0, 0.5). The least direct gap lies at a point near k = (0.12, 0.08, 0.4). Here k is in the reciprocal axes of the conventional cell."]}, "run_times": {"relaxation_and_ground_state": ["Our DFT code, r²SCAN+rVV10 single point, 2 runs (9 atoms): 7 s (25 k-points) and 12 s (3×3×3 k-mesh, spin-polarised) on 4 vCPUs (Intel Xeon).", "Our DFT code, r²SCAN+rVV10 relaxation (9 atoms, 3×3×3 k-mesh, 7 steps): 20 s on 4 vCPUs (Intel Xeon).", "Our DFT code, r²SCAN+rVV10 relaxation (9 atoms, 5×5×5 k-mesh, 2 steps): 9 s on 16 vCPUs (AMD EPYC).", "Our DFT code, r²SCAN+rVV10 single point with band energies, 2 runs (9 atoms, 3×3×3 k-mesh): 7 s (bands at 52 k-points) and 10 s (bands at 89 k-points) on 16 vCPUs (AMD EPYC).", "Our DFT code, r²SCAN+rVV10 single point with band energies, 2 runs (9 atoms, 3×3×3 k-mesh): 9 s (bands at 15 k-points) and 11 s (bands at 30 k-points) on 4 vCPUs (Intel Xeon).", "Our DFT code, r²SCAN+rVV10+SOC single point with band energies, 2 runs (9 atoms, 25 k-points): 8 s (bands at 10 k-points) and 9 s (with a search for the band edges over many further k-points) on 16 vCPUs (AMD EPYC).", "Together these used 15 vCPU-minutes."]}}